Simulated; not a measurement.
{"formula": "Tl4La3NpS8", "space_group": "R-3m", "property": "altermagnetism and spin splitting", "method": {"name": "r²SCAN+rVV10", "program": "dft", "known_error": "Its classing of a given order agreed with a second analysis for all 137 antiferromagnets in our tests, so it is as sure as the calculated order and structure."}, "notes": ["These values belong to the calculated collinear order, which may well not be the real one, and another order would have others.", "The values leave out spin–orbit coupling.", "The remaining notes are on the crystal's structure and ground state.", "A partly filled 5f shell has several states in r²SCAN, and a calculation can end in one that is up to 0.1 eV per atom above the lowest, with another gap and another ranking of the magnetic orders.", "The moments on neptunium are the spins alone, without the orbital moment, which opposes the spin and is usually as large or larger. The real moments on neptunium, and their order, may be quite different, or they may vanish.", "r²SCAN puts the filled 5f levels of neptunium too high and the empty ones too low, so the real gap may be much wider than r²SCAN's.", "With spin–orbit coupling a gap in r²SCAN+rVV10 is usually too narrow, so it needn't be nearer the real one than the gap without.", "r²SCAN+rVV10 can choose the wrong magnetic order, or give one to a crystal that really has none."], "caution": "The crystal's structure or ground state is in some doubt; see the notes after the results.", "values": {"is_altermagnet": false, "largest_spin_moment_within_a_sphere_μB": 3.62}, "structure": {"cell": {"a": 8.442, "c": 22.092}, "sites": [["Tl", "3a", 0, 0, 0], ["Tl", "9e", 0.5, 0, 0], ["La", "9d", 0.5, 0, 0.5], ["Np", "3b", 0, 0, 0.5], ["S", "6c", 0, 0, 0.2364], ["S", "18h", 0.1634, 0.8366, 0.5687]], "relaxed_in": "r²SCAN+rVV10", "starting_structure": "a calculated one from the Alexandria database"}, "ground_state": {"method": "r²SCAN+rVV10", "program": "dft", "energy_above_hull_meV_per_atom": 13, "magnetic_order": "antiferromagnetic"}, "notes_on_the_results": {"notes": ["In the calculated order, spins are opposed in 2/3 of the Np–Np pairs at 8.44 Å and in 1/3 at 8.83 Å. The real crystal's pattern can be another.", "It isn't an altermagnet, since a translation takes one spin's atoms to the other's, which makes the two spins' bands the same at every k-point. None of the orders that were searched is one.", "The remaining notes are on the crystal's structure and ground state.", "The spins lie 8.4 Å or more apart and hardly couple, so they would be paramagnetic at all but the lowest temperatures.", "The ground state's band edges weren't searched for again with spin–orbit coupling, so its gap with that may be too wide."]}}